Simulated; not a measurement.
{"formula": "Sr3YIr8", "space_group": "R3m", "property": "magnetic moments under pressure", "method": {"name": "r²SCAN, from cells of slightly less and more volume with the shape and atoms relaxed, at 0 K", "program": "dft", "known_error": "In our tests of r²SCAN on three strongly magnetic metals, the net moment's fall with pressure was within 12% of the measured one in two of them, but three times too small in YFe₂, and in 29 crystals whose d ln m/d ln V was 1 or more, another meta-GGA found no magnetic order in half, and typically differed by a factor of two in the rest."}, "notes": ["The values leave out spin–orbit coupling."], "caution": "The crystal's structure or ground state is in some doubt; see the notes after the results.", "structure": {"cell": {"a": 5.42, "c": 26.486}, "sites": [["Sr", "3a", 0, 0, 0], ["Sr", "3a", 0, 0, 0.124], ["Sr", "3a", 0, 0, 0.4969], ["Y", "3a", 0, 0, 0.6232], ["Ir", "3a", 0, 0, 0.3106], ["Ir", "3a", 0, 0, 0.8106], ["Ir", "9b", 0.1646, 0.8354, 0.8963], ["Ir", "9b", 0.1686, 0.8314, 0.392]], "relaxed_in": "r²SCAN", "starting_structure": "a calculated one from the Alexandria database"}, "values": {"log_moment_slope_with_log_volume": 2.04, "hydrostatic_bulk_modulus_GPa": 171}, "ground_state": {"method": "r²SCAN", "program": "dft", "energy_above_hull_meV_per_atom": 41, "magnetic_order": "ferromagnetic", "kind_of_order_is_decided_in_this_method": false}, "notes_on_the_results": {"notes": ["With 2% less and more volume (steps of 0.02 in ln V), and the shape and atoms relaxed, in the same magnetic order, the pressure changes by +3.59 and −3.26 GPa, which is a bulk modulus of 171 GPa. Each 1% of volume changes a by 0.34% and c by 0.32%.", "The integral of the spin density's size, which is 0.16 μB per atom, changes by −4.14% when squeezed and by +4.03% when stretched, so d ln m/d ln V is 2.04. The net moment changes by −0.053 and +0.051 μB per formula unit.", "The remaining notes are on the crystal's structure and ground state.", "The magnetic order is undecided, since the lowest states are too close to rank with confidence. DFT often gives a metal weak moments that the real one lacks, so this one's may not be real.", "The moments vanish in a run with spin–orbit coupling, so the magnetic order that is given may exist only without it."]}, "run_times": {"this_property": ["r²SCAN relaxation in a fixed cell, 5 runs (12 atoms, 500 k-points, spin-polarised): from 45 s (3 steps) to 88 s (4 steps) on 16 vCPUs, summing to 5.5 min."]}}